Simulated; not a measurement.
{"material": "amorphous Si₆₇La₂₀Zr₁₃ oxynitride with 35% N", "nominal_atomic_percent": {"La": 7.64, "N": 21.63, "O": 40.16, "Si": 25.6, "Zr": 4.97}, "how_its_cells_were_made": "The learned potential PET-MAD-S 1.6 cooled 6 melts of about 100 atoms (starting temperature 3400 to 4300 K) at 76 to 95 K/ps, with its pressure corrected to DFT's, to 45% of their starting temperature, and then to 300 K in a few ps. VASP, in r²SCAN+rVV10 without spin, then relaxed each glass's atoms and volume at 0 K. Springs kept the hot anions from pairing. So fast a quench leaves more disorder than a real glass has, and the composition may really crystallise or unmix.", "cell": "Number 2 of 6. One cell's values scatter about the glass's.", "atoms_in_the_cell": {"La": 8, "N": 22, "O": 41, "Si": 26, "Zr": 5}, "structure": {"method": "A learned potential's quench, last relaxed in r²SCAN+rVV10 by our DFT code.", "cubic_cell_side_angstrom": 10.975, "positions_angstrom": {"La": [[4.21, 4.17, 9.65], [7.64, 2.47, 0.47], [8.83, 1.89, 4.87], [3.28, 9.7, 2.1], [1.01, 6.99, 8.52], [7.0, 7.64, 1.79], [2.46, 5.07, 2.27], [3.25, 9.46, 5.86]], "N": [[7.86, 7.72, 7.8], [4.41, 0.78, 6.2], [1.57, 9.91, 4.3], [10.07, 0.8, 7.34], [0.19, 6.33, 10.96], [2.78, 7.39, 1.16], [10.03, 0.12, 3.66], [10.06, 5.57, 5.6], [9.84, 9.24, 5.95], [1.87, 5.49, 4.72], [5.86, 9.89, 1.31], [10.88, 7.63, 3.92], [7.55, 7.04, 4.78], [8.42, 4.21, 3.91], [4.63, 8.7, 10.27], [2.26, 0.91, 2.08], [5.06, 10.76, 3.65], [5.33, 6.24, 0.32], [8.12, 6.12, 10.64], [2.08, 1.61, 7.88], [9.47, 4.14, 1.1], [6.66, 4.29, 1.52]], "O": [[7.61, 1.97, 7.95], [4.68, 2.34, 8.16], [9.33, 6.8, 1.85], [3.88, 3.69, 3.11], [7.73, 0.51, 2.48], [7.89, 10.27, 7.93], [1.29, 8.0, 6.2], [4.98, 7.35, 5.9], [6.62, 4.17, 9.82], [9.85, 5.56, 8.33], [5.32, 9.59, 7.73], [3.34, 5.48, 7.1], [0.43, 8.64, 1.48], [10.97, 5.15, 3.04], [6.83, 10.8, 5.75], [7.47, 9.07, 10.29], [0.64, 0.21, 9.74], [0.73, 2.23, 0.32], [3.02, 10.25, 8.59], [9.76, 3.22, 7.2], [2.97, 3.4, 0.56], [0.82, 1.75, 5.48], [7.74, 4.96, 6.57], [1.54, 8.49, 10.05], [1.03, 4.6, 7.17], [3.01, 1.06, 10.47], [8.99, 9.17, 2.23], [3.1, 3.25, 6.03], [3.52, 7.86, 7.86], [10.42, 2.62, 3.22], [0.95, 10.37, 7.09], [5.26, 7.58, 3.33], [9.71, 0.43, 0.8], [5.58, 6.03, 8.22], [5.75, 1.75, 1.79], [5.94, 0.21, 9.82], [9.94, 9.19, 8.76], [5.64, 5.16, 4.55], [6.36, 2.06, 4.6], [3.14, 6.21, 9.78], [9.59, 1.97, 9.72]], "Si": [[0.4, 8.82, 5.07], [2.32, 1.92, 0.75], [2.31, 4.68, 6.09], [2.18, 0.5, 9.21], [0.28, 5.99, 4.44], [0.77, 1.06, 6.92], [9.21, 10.8, 2.29], [9.63, 5.74, 0.5], [8.34, 5.44, 5.12], [3.57, 2.03, 7.0], [4.46, 6.62, 7.27], [5.58, 0.66, 4.96], [10.22, 8.04, 2.42], [9.19, 1.99, 8.12], [4.15, 9.11, 8.73], [5.97, 9.78, 10.63], [6.04, 0.25, 2.33], [10.69, 1.17, 10.68], [10.28, 10.06, 7.38], [5.83, 6.73, 4.58], [1.21, 7.63, 0.41], [3.97, 7.12, 10.89], [6.68, 5.25, 0.16], [9.75, 4.05, 2.75], [8.26, 8.98, 8.85], [10.36, 4.74, 7.04]], "Zr": [[0.9, 0.88, 3.63], [7.83, 8.79, 6.05], [6.1, 0.57, 7.81], [7.69, 5.77, 8.43], [5.78, 3.6, 3.23]]}}, "density": {"method": "The volume that VASP's r²SCAN+rVV10 gave after the learned potential's quench.", "known_error": "It was 4% from the measured density (root mean square) in 45 oxide glasses and dense films.", "g_per_cm3": 4.1}, "thermal_conductivity": {"method": "Calculated by the harmonic theory of Allen and Feldman, in r²SCAN+rVV10 without spin, by our plane-wave PAW DFT code. That relaxed the cell's atoms again at its volume, to 0.003 eV/Å, and found its force constants by perturbation theory, at 500 eV and Γ. They were interpolated to 4×4×4 wavevectors, with the long-ranged forces of the Born charges. A mode's diffusivity sums its couplings to the others by the heat flux, and we gave that sum's delta function a Gaussian's standard deviation of 1.4 meV, which is four spacings of the lower half of the modes. The modes have Bose–Einstein statistics, and the structure is frozen at every temperature. Anharmonicity, the long free paths of sound waves, any electrons' heat and a film's interfaces are left out.", "known_error": "It usually reads low, and it failed its check on films. For about 55 bulk oxide glasses at room temperature, it gave a median 0.8 of the measured value, and 0.65 to 1.1 for eight in ten. About a quarter of those were measured as diffusivities, which we multiplied by our own heat capacities. For 19 oxide and nitride films the median was 0.8 too, but that range was 0.5 to 1.6, and it predicted the changes between one laboratory's films no better than assuming none. In–Zn and In–Ga–Zn oxides read 0.45 to 0.75, and no oxide of Hf or Zr could be checked. Other temperatures are nearly unchecked, and the cold values can be much lower still, as Si₃N₄'s was at 100 K.", "at_300_k_w_per_m_k": 0.81, "along_x_y_and_z_at_300_k_w_per_m_k": [0.841, 0.761, 0.829], "by_temperature_w_per_m_k": {"100 K": 0.376, "150 K": 0.538, "200 K": 0.656, "250 K": 0.744, "300 K": 0.81, "400 K": 0.9, "500 K": 0.956, "600 K": 0.991}}, "dielectric_response": {"method": "Perturbation theory in r²SCAN+rVV10 by our DFT code, on a shifted 2×2×2 mesh, with the ions' part from the harmonic modes at Γ. One soft mode can dominate that part in a cell.", "known_error": "These weren't themselves checked against measurements. In 356 oxide cells both constants were a median 2% above those of a method in VASP, whose static constant erred by about 25% against measured oxides. That one was 1.6 to 1.8 times too high for five of nine films with much La or Zr, and only 0.4 to 0.6 of the four highest measured constants, those of Nb₂O₅, SrTa₂O₆, LaLuO₃ and a bismuth borate.", "electronic_dielectric_constant": 3.79, "static_dielectric_constant": 13.7, "mean_born_charges_e": {"La": 4.04, "N": -2.51, "O": -2.1, "Si": 3.29, "Zr": 4.66}}, "run_times": ["r²SCAN+rVV10 relaxation, perturbation theory with a field and Allen–Feldman sums in our DFT code (102 atoms): 515 s on 16 vCPUs (AMD EPYC)."]}